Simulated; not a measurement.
{"material": "amorphous La₁O₁.₀₉N₀.₂₇ on Si", "family": "amorphous insulators on silicon, germanium and other cubic channels", "design": {"channel": "Si", "host": "La", "guest": null, "share": 0.3, "nitrogen": 0.2}, "what": "one periodic stack of amorphous La₁O₁.₀₉N₀.₂₇ and Si(001), with two interfaces", "formula": "La43N15O58Si88", "method": "A stack is periodic, with two abrupt interfaces on Si(001), and has no native oxide, interlayer, hydrogen or fixed charge. The insulator has just enough extra anions to take the electrons of the faces' cut bonds. The insulator was melted and quenched between the faces by the learned potential PET-MAD, with every mass set to 25 u, under restraints that keep the channel whole, its back bonds free of anions, the anions apart and the film unpolarised. Then r²SCAN relaxed it for up to about eight steps at one k-point, with the channel's inner planes held, and lined up the two sides by the potentials at their atoms. The insulator's edges are medians over 6 cells of the glass alone, which PET-MAD quenched and r²SCAN relaxed. They are from PBE0 with 1/ε∞ of exact exchange, in one snapshot of PET-MAD's zero-point and 300 K vibrations. The channel's edges are HSE06's at r²SCAN's lattice, with the valence edge raised as spin–orbit coupling raises r²SCAN's. The code is our DFT code, but for the channel's lattice and spin–orbit shift and the glass's ε∞, which are VASP's.", "check_against_measurements": {"summary": "This method failed its check, against internal photoemission from one group on 12 channels and photoemission from seven groups on silicon. Between channels, a change in the insulator's conduction edge over the channel's valence edge was 0.68 eV off (root mean square), where 0.5 was allowed and predicting no change gives 0.70. A change of insulator was 0.69 eV off for electrons, against 0.64, and 0.87 for holes, against 0.92. Without silica, both were about twice as far off as predicting no change. Against internal photoemission, the conduction edges of insulators other than silica lay 0.5 eV too low on silicon, on average, and 0.5 eV too high on germanium. Barriers for holes were 0.7 eV too high on average, and Al₂O₃'s and HfO₂'s on silicon 0.9 to 2.3 eV too high. Nine of the alloy channels weren't compared, SiGe among them. The channel's gap, which the barrier for electrons subtracts, is unchecked, as are the density, the permittivity and the bonds.", "properties": {}}, "caveats": ["The potential feels no long-range field, and it sets where the ions near the interface end up, and so the interface's dipole. Melting eight pairs again in r²SCAN moved their mean barriers by up to 0.7 eV, and the standard errors leave that out.", "A stack has a gap if r²SCAN gives it over 0.3 eV at its one k-point. The others are averaged in, and the mean is unsound if they are the majority.", "By our own rule, a cell is partly crystallised if its cations' strongest Bragg peak is over half a perfect crystal's. Glassy ones have 0.15 to 0.4 of it, and some lie between.", "The hybrid's gaps of these glasses can miss those of real films by about 2 eV either way. Silica's is 9.9 eV against a measured 8.9 (Afanas'ev and Stesmans, 2000)."], "against_photoemission": "This very pair wasn't compared. In the check's AlLaO₃ on Si, the insulator's conduction edge over the channel's valence edge is within 0.1 eV of one group's measured value, and the barrier for holes is 0.36 eV above what follows from that group's gap of the insulator. In the check's LaLuO₃ on Si, the insulator's conduction edge over the channel's valence edge is 0.12 eV below one group's measured value, and the barrier for holes is 0.21 eV above what follows from that group's gap of the insulator. In the check's LaScO₃ on Si, the insulator's conduction edge over the channel's valence edge is 0.18 eV below one group's measured value, and the barrier for holes is within 0.1 eV of what follows from that group's gap of the insulator. Nitrogen moves the valence edge, and this design may miss by another amount.", "this_stack": {"electron_barrier_ev": 1.572, "hole_barrier_ev": 0.52, "r2scan_gap_at_one_k_point_ev": 0.097}, "mean_of_all_stacks": {"electron_barrier_ev": 1.034, "hole_barrier_ev": 1.057, "percent_with_a_gap": 60.0}, "partly_crystallised": false, "strongest_bragg_peak_of_the_cations": 0.26, "mean_atom_of_the_channel_faces": {"bonds_to_insulator_anions": 1.875, "bonds_to_insulator_cations": 0.0, "bonds_along_the_face": 0.125, "share_with_under_four_bonds": 0.0}, "largest_force_left_ev_angstrom": 0.298, "quench_ps": 14.4, "structure_from_learned_potential": {"lattice_angstrom": [[10.88, 0.0, 0.0], [0.0, 10.88, 0.0], [0.0, 0.0, 34.097]], "sites_fractional": [["Si", 0.9883, 0.99, 0.3932], ["Si", 0.2831, 0.2759, 0.4005], ["Si", 0.0384, 0.5398, 0.4003], ["Si", 0.1968, 0.7119, 0.4008], ["Si", 0.5235, 0.0226, 0.3999], ["Si", 0.738, 0.2263, 0.3964], ["Si", 0.4995, 0.4774, 0.4085], ["Si", 0.7863, 0.771, 0.3985], ["Si", 0.1306, 0.3802, 0.3621], ["Si", 0.3814, 0.1288, 0.359], ["Si", 0.1283, 0.8697, 0.3567], ["Si", 0.3785, 0.624, 0.3676], ["Si", 0.6275, 0.3775, 0.3609], ["Si", 0.8753, 0.1253, 0.3548], ["Si", 0.6285, 0.8736, 0.3617], ["Si", 0.8852, 0.6253, 0.3584], ["Si", 0.005, 0.2565, 0.3197], ["Si", 0.2543, 0.0018, 0.3195], ["Si", 0.0008, 0.7511, 0.317], ["Si", 0.2566, 0.5047, 0.3217], ["Si", 0.5037, 0.2548, 0.3191], ["Si", 0.7477, 0.9965, 0.3183], ["Si", 0.4971, 0.7485, 0.3227], ["Si", 0.7524, 0.5006, 0.3203], ["Si", 0.125, 0.125, 0.2792], ["Si", 0.375, 0.375, 0.2792], ["Si", 0.125, 0.625, 0.2792], ["Si", 0.375, 0.875, 0.2792], ["Si", 0.625, 0.125, 0.2792], ["Si", 0.875, 0.375, 0.2792], ["Si", 0.625, 0.625, 0.2792], ["Si", 0.875, 0.875, 0.2792], ["Si", 0.0, 0.0, 0.2393], ["Si", 0.25, 0.25, 0.2393], ["Si", 0.0, 0.5, 0.2393], ["Si", 0.25, 0.75, 0.2393], ["Si", 0.5, 0.0, 0.2393], ["Si", 0.75, 0.25, 0.2393], ["Si", 0.5, 0.5, 0.2393], ["Si", 0.75, 0.75, 0.2393], ["Si", 0.125, 0.375, 0.1994], ["Si", 0.375, 0.125, 0.1994], ["Si", 0.125, 0.875, 0.1994], ["Si", 0.375, 0.625, 0.1994], ["Si", 0.625, 0.375, 0.1994], ["Si", 0.875, 0.125, 0.1994], ["Si", 0.625, 0.875, 0.1994], ["Si", 0.875, 0.625, 0.1994], ["Si", 0.0, 0.25, 0.1595], ["Si", 0.25, 0.0, 0.1595], ["Si", 0.0, 0.75, 0.1595], ["Si", 0.25, 0.5, 0.1595], ["Si", 0.5, 0.25, 0.1595], ["Si", 0.75, 0.0, 0.1595], ["Si", 0.5, 0.75, 0.1595], ["Si", 0.75, 0.5, 0.1595], ["Si", 0.125, 0.125, 0.1197], ["Si", 0.375, 0.375, 0.1197], ["Si", 0.125, 0.625, 0.1197], ["Si", 0.375, 0.875, 0.1197], ["Si", 0.625, 0.125, 0.1197], ["Si", 0.875, 0.375, 0.1197], ["Si", 0.625, 0.625, 0.1197], ["Si", 0.875, 0.875, 0.1197], ["Si", 0.0018, 0.9972, 0.0792], ["Si", 0.2501, 0.2498, 0.0794], ["Si", 0.998, 0.5014, 0.0812], ["Si", 0.2478, 0.7537, 0.0799], ["Si", 0.5027, 0.997, 0.0797], ["Si", 0.7472, 0.251, 0.0806], ["Si", 0.5016, 0.4981, 0.0789], ["Si", 0.7531, 0.746, 0.0783], ["Si", 0.1167, 0.3745, 0.042], ["Si", 0.3776, 0.1227, 0.0404], ["Si", 0.1244, 0.8739, 0.0369], ["Si", 0.3745, 0.6284, 0.0412], ["Si", 0.6259, 0.3715, 0.0382], ["Si", 0.8719, 0.1241, 0.0425], ["Si", 0.6274, 0.8704, 0.0382], ["Si", 0.8777, 0.6175, 0.0381], ["Si", 0.9727, 0.2663, 0.0028], ["Si", 0.277, 0.9811, 0.9997], ["Si", 0.0207, 0.7231, 0.9972], ["Si", 0.2248, 0.5202, 0.0058], ["Si", 0.5189, 0.2207, 0.9982], ["Si", 0.7355, 0.02, 0.001], ["Si", 0.4771, 0.769, 0.999], ["Si", 0.7799, 0.4659, 0.9976], ["La", 0.8511, 0.8581, 0.7498], ["O", 0.3863, 0.9264, 0.7818], ["O", 0.9926, 0.587, 0.8579], ["O", 0.5733, 0.5089, 0.4485], ["La", 0.3443, 0.8551, 0.6268], ["La", 0.9737, 0.9769, 0.6563], ["N", 0.2072, 0.3812, 0.6511], ["O", 0.6276, 0.1167, 0.9849], ["La", 0.0146, 0.3476, 0.852], ["N", 0.3849, 0.3774, 0.4183], ["O", 0.9395, 0.1391, 0.8938], ["N", 0.7135, 0.1321, 0.5618], ["O", 0.2573, 0.6851, 0.7476], ["La", 0.983, 0.6785, 0.5866], ["La", 0.8299, 0.5078, 0.7351], ["O", 0.2012, 0.9876, 0.6662], ["O", 0.0405, 0.045, 0.4342], ["O", 0.7961, 0.975, 0.4985], ["O", 0.6249, 0.8607, 0.7478], ["La", 0.7369, 0.1905, 0.6978], ["O", 0.0495, 0.1879, 0.9706], ["O", 0.1321, 0.6228, 0.9854], ["N", 0.8794, 0.6961, 0.5251], ["N", 0.7593, 0.3326, 0.6455], ["La", 0.4816, 0.0645, 0.9132], ["N", 0.2169, 0.6603, 0.6184], ["N", 0.1968, 0.4168, 0.8016], ["La", 0.3586, 0.3413, 0.4895], ["O", 0.45, 0.389, 0.6027], ["La", 0.6735, 0.8072, 0.6607], ["La", 0.4776, 0.0092, 0.7234], ["O", 0.793, 0.3749, 0.869], ["O", 0.8685, 0.6606, 0.7819], ["O", 0.0922, 0.8896, 0.8869], ["O", 0.0348, 0.4733, 0.7151], ["N", 0.0083, 0.8307, 0.7067], ["La", 0.1946, 0.8905, 0.7306], ["O", 0.0913, 0.881, 0.7952], ["O", 0.6326, 0.1243, 0.4129], ["O", 0.5217, 0.7156, 0.9565], ["O", 0.6759, 0.3562, 0.7393], ["O", 0.7975, 0.0113, 0.7999], ["La", 0.7715, 0.2364, 0.918], ["La", 0.4879, 0.6876, 0.7434], ["La", 0.5944, 0.9425, 0.8119], ["O", 0.5254, 0.3655, 0.8114], ["O", 0.5612, 0.8629, 0.6056], ["La", 0.1168, 0.6693, 0.9032], ["O", 0.0137, 0.1636, 0.6078], ["O", 0.9865, 0.4954, 0.4439], ["O", 0.8875, 0.8837, 0.4073], ["O", 0.808, 0.2674, 0.4359], ["O", 0.845, 0.3405, 0.5104], ["O", 0.4549, 0.9752, 0.4384], ["La", 0.7909, 0.5457, 0.4824], ["O", 0.2579, 0.7108, 0.8513], ["La", 0.7518, 0.7487, 0.9488], ["La", 0.0208, 0.9866, 0.9428], ["La", 0.947, 0.85, 0.4817], ["N", 0.1616, 0.2985, 0.523], ["La", 0.9926, 0.3505, 0.6567], ["O", 0.6397, 0.1298, 0.8736], ["O", 0.7151, 0.5335, 0.9597], ["La", 0.2362, 0.4638, 0.5905], ["O", 0.8907, 0.3794, 0.7907], ["O", 0.4228, 0.4965, 0.7089], ["O", 0.2884, 0.4576, 0.9682], ["O", 0.4524, 0.4977, 0.8932], ["N", 0.4817, 0.2025, 0.5145], ["La", 0.4517, 0.3228, 0.7487], ["La", 0.4988, 0.4824, 0.9563], ["O", 0.2861, 0.1759, 0.7329], ["La", 0.0173, 0.2858, 0.4692], ["La", 0.2204, 0.5756, 0.6868], ["La", 0.7807, 0.5873, 0.8398], ["O", 0.9959, 0.4707, 0.5972], ["O", 0.2413, 0.0337, 0.9565], ["La", 0.5141, 0.1903, 0.5819], ["O", 0.071, 0.1638, 0.8161], ["N", 0.9709, 0.7676, 0.9528], ["La", 0.7062, 0.2589, 0.8091], ["O", 0.1949, 0.7837, 0.4428], ["O", 0.3339, 0.081, 0.6001], ["La", 0.3468, 0.3604, 0.8501], ["N", 0.8552, 0.8334, 0.6143], ["O", 0.3828, 0.8798, 0.9871], ["N", 0.8675, 0.3526, 0.9791], ["N", 0.4672, 0.2631, 0.9536], ["La", 0.1609, 0.1162, 0.5601], ["O", 0.3253, 0.1581, 0.882], ["O", 0.1275, 0.9683, 0.5123], ["La", 0.1223, 0.6234, 0.7963], ["La", 0.9634, 0.0039, 0.8386], ["La", 0.7317, 0.9075, 0.5629], ["La", 0.0954, 0.2752, 0.7575], ["La", 0.2592, 0.9371, 0.8377], ["O", 0.7937, 0.9758, 0.959], ["La", 0.8547, 0.2862, 0.5776], ["O", 0.229, 0.2149, 0.4417], ["O", 0.1711, 0.3933, 0.8943], ["O", 0.7761, 0.7165, 0.4422], ["La", 0.6883, 0.1598, 0.4915], ["La", 0.2348, 0.2606, 0.9416], ["O", 0.7685, 0.9787, 0.6886], ["La", 0.5729, 0.4415, 0.6579], ["O", 0.4531, 0.9082, 0.8675], ["O", 0.9594, 0.189, 0.7025], ["N", 0.4287, 0.8228, 0.6889], ["O", 0.7086, 0.7235, 0.8864], ["La", 0.4774, 0.6941, 0.8702], ["O", 0.5077, 0.2163, 0.6832], ["O", 0.5783, 0.6949, 0.8133], ["La", 0.2934, 0.1878, 0.6623], ["O", 0.5752, 0.1285, 0.7708], ["O", 0.6722, 0.6166, 0.6952], ["La", 0.2484, 0.9881, 0.4575]]}, "structure_after_r2scan": {"lattice_angstrom": [[10.88, 0.0, 0.0], [0.0, 10.88, 0.0], [0.0, 0.0, 34.097]], "sites_fractional": [["Si", 0.9846, 0.9887, 0.3942], ["Si", 0.2802, 0.2738, 0.3999], ["Si", 0.0374, 0.5377, 0.4005], ["Si", 0.1933, 0.7117, 0.4015], ["Si", 0.5186, 0.0195, 0.3993], ["Si", 0.7322, 0.2252, 0.3961], ["Si", 0.4971, 0.4735, 0.409], ["Si", 0.7833, 0.7684, 0.3975], ["Si", 0.1293, 0.3801, 0.3613], ["Si", 0.3783, 0.1268, 0.3584], ["Si", 0.1274, 0.8703, 0.3569], ["Si", 0.3746, 0.6248, 0.3665], ["Si", 0.6254, 0.3771, 0.3594], ["Si", 0.8741, 0.1256, 0.3547], ["Si", 0.6263, 0.8721, 0.3612], ["Si", 0.8845, 0.6226, 0.3582], ["Si", 0.0043, 0.2558, 0.3197], ["Si", 0.2524, 0.0007, 0.3193], ["Si", 0.0002, 0.7502, 0.3175], ["Si", 0.2558, 0.5035, 0.3214], ["Si", 0.5014, 0.2528, 0.3191], ["Si", 0.7466, 0.9958, 0.3187], ["Si", 0.4967, 0.7473, 0.3222], ["Si", 0.7517, 0.5006, 0.3199], ["Si", 0.125, 0.125, 0.2792], ["Si", 0.375, 0.375, 0.2792], ["Si", 0.125, 0.625, 0.2792], ["Si", 0.375, 0.875, 0.2792], ["Si", 0.625, 0.125, 0.2792], ["Si", 0.875, 0.375, 0.2792], ["Si", 0.625, 0.625, 0.2792], ["Si", 0.875, 0.875, 0.2792], ["Si", 0.0, 0.0, 0.2393], ["Si", 0.25, 0.25, 0.2393], ["Si", 0.0, 0.5, 0.2393], ["Si", 0.25, 0.75, 0.2393], ["Si", 0.5, 0.0, 0.2393], ["Si", 0.75, 0.25, 0.2393], ["Si", 0.5, 0.5, 0.2393], ["Si", 0.75, 0.75, 0.2393], ["Si", 0.125, 0.375, 0.1994], ["Si", 0.375, 0.125, 0.1994], ["Si", 0.125, 0.875, 0.1994], ["Si", 0.375, 0.625, 0.1994], ["Si", 0.625, 0.375, 0.1994], ["Si", 0.875, 0.125, 0.1994], ["Si", 0.625, 0.875, 0.1994], ["Si", 0.875, 0.625, 0.1994], ["Si", 0.0, 0.25, 0.1595], ["Si", 0.25, 0.0, 0.1595], ["Si", 0.0, 0.75, 0.1595], ["Si", 0.25, 0.5, 0.1595], ["Si", 0.5, 0.25, 0.1595], ["Si", 0.75, 0.0, 0.1595], ["Si", 0.5, 0.75, 0.1595], ["Si", 0.75, 0.5, 0.1595], ["Si", 0.125, 0.125, 0.1197], ["Si", 0.375, 0.375, 0.1197], ["Si", 0.125, 0.625, 0.1197], ["Si", 0.375, 0.875, 0.1197], ["Si", 0.625, 0.125, 0.1197], ["Si", 0.875, 0.375, 0.1197], ["Si", 0.625, 0.625, 0.1197], ["Si", 0.875, 0.875, 0.1197], ["Si", 0.0016, 0.9984, 0.0794], ["Si", 0.2497, 0.2507, 0.0792], ["Si", 0.0005, 0.5003, 0.0808], ["Si", 0.2461, 0.7568, 0.0798], ["Si", 0.5023, 0.9973, 0.0801], ["Si", 0.7462, 0.2526, 0.0809], ["Si", 0.5013, 0.4991, 0.0793], ["Si", 0.7521, 0.7472, 0.0786], ["Si", 0.1203, 0.3753, 0.0401], ["Si", 0.3787, 0.1241, 0.0411], ["Si", 0.1246, 0.8792, 0.0363], ["Si", 0.3758, 0.6323, 0.0421], ["Si", 0.6253, 0.3737, 0.0385], ["Si", 0.8736, 0.1278, 0.0434], ["Si", 0.6277, 0.8737, 0.0382], ["Si", 0.88, 0.6214, 0.0393], ["Si", 0.9695, 0.2678, 0.0018], ["Si", 0.2778, 0.9889, 0.9986], ["Si", 0.0193, 0.7291, 0.9973], ["Si", 0.2287, 0.5284, 0.0053], ["Si", 0.5171, 0.2219, 0.9988], ["Si", 0.7376, 0.0258, 0.0016], ["Si", 0.4751, 0.7731, 0.9993], ["Si", 0.7804, 0.4724, 0.9995], ["La", 0.8241, 0.8588, 0.7465], ["O", 0.3665, 0.9, 0.7746], ["O", 0.9618, 0.5896, 0.8512], ["O", 0.5728, 0.5067, 0.4479], ["La", 0.3177, 0.8408, 0.6218], ["La", 0.939, 0.9715, 0.6513], ["N", 0.1804, 0.372, 0.6507], ["O", 0.6298, 0.1229, 0.9867], ["La", 0.989, 0.3506, 0.8494], ["N", 0.3832, 0.3742, 0.4169], ["O", 0.933, 0.1316, 0.8924], ["N", 0.6918, 0.116, 0.56], ["O", 0.2233, 0.6815, 0.7475], ["La", 0.9619, 0.668, 0.5855], ["La", 0.7855, 0.5008, 0.7319], ["O", 0.1642, 0.9765, 0.6584], ["O", 0.0352, 0.0413, 0.4354], ["O", 0.7912, 0.9679, 0.4963], ["O", 0.5997, 0.8479, 0.7429], ["La", 0.7061, 0.184, 0.6948], ["O", 0.0399, 0.1905, 0.968], ["O", 0.1288, 0.6268, 0.9876], ["N", 0.8625, 0.6869, 0.5231], ["N", 0.7283, 0.3282, 0.6438], ["La", 0.4451, 0.0964, 0.9042], ["N", 0.1929, 0.647, 0.6157], ["N", 0.15, 0.4122, 0.7998], ["La", 0.3467, 0.3324, 0.4912], ["O", 0.4243, 0.3773, 0.596], ["La", 0.6473, 0.7946, 0.6569], ["La", 0.4578, 0.996, 0.7186], ["O", 0.773, 0.3679, 0.8715], ["O", 0.8266, 0.661, 0.7761], ["O", 0.0836, 0.8859, 0.8807], ["O", 0.0067, 0.4779, 0.7183], ["N", 0.979, 0.829, 0.7026], ["La", 0.1669, 0.8874, 0.724], ["O", 0.0551, 0.8782, 0.7896], ["O", 0.6266, 0.1234, 0.4108], ["O", 0.5201, 0.718, 0.9572], ["O", 0.6375, 0.3474, 0.7356], ["O", 0.7676, 0.9983, 0.7992], ["La", 0.7658, 0.2244, 0.9184], ["La", 0.4515, 0.6849, 0.7436], ["La", 0.5678, 0.9334, 0.8089], ["O", 0.4888, 0.3617, 0.8088], ["O", 0.5342, 0.8464, 0.602], ["La", 0.0912, 0.6483, 0.8998], ["O", 0.9868, 0.164, 0.6083], ["O", 0.9871, 0.4907, 0.4435], ["O", 0.8844, 0.8806, 0.4059], ["O", 0.8001, 0.2705, 0.4349], ["O", 0.8308, 0.3274, 0.5098], ["O", 0.4512, 0.9705, 0.4377], ["La", 0.7824, 0.5349, 0.4805], ["O", 0.2587, 0.6735, 0.8559], ["La", 0.7514, 0.7595, 0.9477], ["La", 0.028, 0.9865, 0.9377], ["La", 0.9405, 0.8395, 0.4812], ["N", 0.1505, 0.2777, 0.5216], ["La", 0.9642, 0.3557, 0.6569], ["O", 0.6251, 0.1351, 0.8724], ["O", 0.7166, 0.5477, 0.9633], ["La", 0.2108, 0.449, 0.5886], ["O", 0.83, 0.4066, 0.7939], ["O", 0.3919, 0.4886, 0.7091], ["O", 0.2934, 0.4787, 0.9659], ["O", 0.4713, 0.5084, 0.8917], ["N", 0.4665, 0.1902, 0.5115], ["La", 0.4217, 0.3069, 0.7468], ["La", 0.5082, 0.4799, 0.954], ["O", 0.253, 0.1527, 0.7288], ["La", 0.0091, 0.2762, 0.4693], ["La", 0.2004, 0.5701, 0.6848], ["La", 0.7497, 0.5826, 0.8369], ["O", 0.9695, 0.4597, 0.5957], ["O", 0.2435, 0.0461, 0.9558], ["La", 0.4931, 0.1745, 0.5801], ["O", 0.003, 0.176, 0.8084], ["N", 0.9697, 0.7713, 0.9528], ["La", 0.6725, 0.2568, 0.8107], ["O", 0.1923, 0.7811, 0.4436], ["O", 0.3115, 0.0687, 0.5966], ["La", 0.3189, 0.4213, 0.8472], ["N", 0.8275, 0.824, 0.6104], ["O", 0.3784, 0.8812, 0.9871], ["N", 0.8629, 0.3569, 0.9804], ["N", 0.4584, 0.2653, 0.9556], ["La", 0.1331, 0.1024, 0.5609], ["O", 0.3017, 0.2258, 0.8822], ["O", 0.1204, 0.9528, 0.5127], ["La", 0.0599, 0.6039, 0.7833], ["La", 0.9405, 0.0001, 0.8354], ["La", 0.7059, 0.8902, 0.5581], ["La", 0.0716, 0.2645, 0.7528], ["La", 0.2361, 0.8716, 0.829], ["O", 0.7989, 0.9848, 0.96], ["La", 0.8267, 0.2781, 0.5778], ["O", 0.2227, 0.211, 0.4396], ["O", 0.1365, 0.4314, 0.8961], ["O", 0.7716, 0.71, 0.4403], ["La", 0.6796, 0.15, 0.491], ["La", 0.2168, 0.2901, 0.9407], ["O", 0.7354, 0.9724, 0.6842], ["La", 0.5368, 0.4308, 0.6554], ["O", 0.4195, 0.9225, 0.8643], ["O", 0.925, 0.1939, 0.7021], ["N", 0.3886, 0.8113, 0.6857], ["O", 0.7006, 0.7365, 0.8862], ["La", 0.476, 0.7148, 0.8792], ["O", 0.475, 0.2072, 0.679], ["O", 0.5474, 0.7005, 0.8162], ["La", 0.261, 0.1743, 0.659], ["O", 0.5432, 0.1193, 0.7686], ["O", 0.6399, 0.6042, 0.6896], ["La", 0.246, 0.989, 0.4607]]}, "definitions": "The barrier for holes is the channel's valence edge less the insulator's, and that for electrons is the insulator's conduction edge less the channel's. By our own rule, the glass's valence edge passes over one filled level for every 20 anions, which in oxides usually puts it 0.2 to 0.7 eV under the highest, and with nitrogen can put it further. Its conduction edge passes over up to as many empty levels that are spread over fewer than ten atoms.", "run_times": ["r²SCAN and HSE06 on the channel's crystal in our DFT code (8 atoms): 26 s on 16 vCPUs (Intel Xeon).", "melt, quench and vibrations of the glass with PET-MAD, 6 runs (92 atoms): 1,346 to 2,414 s each on 4 vCPUs (AMD EPYC).", "r²SCAN relaxation of the glass in our DFT code, 6 runs (92 atoms): 142 to 926 s each on 16 vCPUs (AMD EPYC, Intel Xeon).", "levels of the glass in our DFT code, once with HSE06 and twice with dielectric-dependent PBE0, 6 runs (92 atoms): 283 to 610 s each on 16 vCPUs (AMD EPYC, Intel Xeon).", "melt and quench of the insulator on the channel with PET-MAD, 10 runs (204 atoms): 476 to 1,217 s each on 16 vCPUs (AMD EPYC, Intel Xeon).", "r²SCAN relaxation of the stack in our DFT code, 10 runs (204 atoms): 162 to 418 s each on 16 vCPUs (AMD EPYC, Intel Xeon)."]}